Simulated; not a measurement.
{"formula": "Ba2MgB6O12", "space_group": "R-3", "property": "point defect", "of": {"defect": "La on Ba's site"}, "method": {"name": "r²SCAN supercell at one k-point, searched from several starting structures in PBEsol, relaxed in VASP, given its energies by single points in our DFT code, corrected for its size, and set against HSE06's band edges", "program": "VASP 6.6.1 for the supercells' structures, with our DFT code for their energies, our DFT code for the band edges and the permittivity, and pydefect 0.10.1 for the correction", "known_error": "Twenty donors' levels were 0.15 eV from measured ones on average, but the seven deeper than 0.1 eV were 0.4 off and the worst 1.4; formation energies were 0.5 eV off for Schottky and Frenkel pairs, nearly all in halides, and a like calculation of neutral oxygen vacancies was 0.8 eV off. All those tests but the oxygen vacancies' had VASP's energies for the supercells, and not our DFT code's. The cells weren't relaxed again in our DFT code, which would usually change the energies only slightly. A capture's relaxation and emission peak are more sensitive to that."}, "notes": ["Charges from +1 to −3 were calculated, in a supercell of 84 atoms whose images lie 9.9 Å apart. There, at one mean-value k-point, away from Γ, VASP relaxed 19 defect structures with PBEsol, and then, with r²SCAN, the best at each charge that the defect held. A relaxation stops, often at its first step in the second functional, once it is predicted to gain under 4 meV more in the first or 8 meV in the second, and that gain is counted. One that runs out of steps may have up to 50 meV left. The size correction (after Kumagai and Oba) uses a static permittivity of 6.5 to 7.8 by axis.", "Where La has a partly filled d or f shell, its levels are less sure, since r²SCAN misplaces such a shell.", "The remaining notes are on the crystal's structure and ground state.", "The gap in r²SCAN is typically 20 to 30% too narrow, by our tests."], "structure": {"cell": {"a": 7.079, "c": 16.611}, "sites": [["Ba", "6c", 0, 0, 0.2114], ["Mg", "3a", 0, 0, 0], ["B", "18f", 0.0563, 0.2245, 0.5885], ["O", "18f", 0.005, 0.7674, 0.0794], ["O", "18f", 0.0534, 0.2153, 0.4113]], "relaxed_in": "r²SCAN", "starting_structure": "a measured one from the Crystallography Open Database"}, "values": {"host_band_gap_eV": 7.19, "stable_charges": [1, -1, -3], "transition_levels": [{"charges": "+1/-1", "above_valence_band_eV": 5.49, "below_conduction_band_eV": 1.7}, {"charges": "-1/-3", "above_valence_band_eV": 6.22, "below_conduction_band_eV": 0.97}], "formation_energy_with_fermi_level_at_valence_band_top_eV": {"+1": -3.31, "0": 2.62, "-1": 7.67, "-2": 14.56, "-3": 20.12}, "formation_energy_with_fermi_level_in_mid_gap_eV": 0.29, "growth_for_these_energies": {"favours_the_defect": "most", "chemical_potentials_from_elements_at_0_K_eV": {"La": -3.51, "Ba": -2.61}, "in_equilibrium_with": ["solid BaB₄O₇ from the Materials Project", "solid Mg₂B₂O₅ from the Materials Project", "solid BaLaB₁₂ from the Materials Project", "solid LaBO₃ from the Materials Project"]}, "capture_of_a_carrier": {"charge_before": -1, "captures": "hole", "zero_phonon_line_eV": 5.06, "relaxation_energy_eV": 2.24, "mean_phonon_energy_meV": 92, "huang_rhys_factor": null, "classical_barrier_to_nonradiative_capture_eV": 0.88, "emission_peak_if_radiative_eV": 2.82, "emission_width_at_300_K_eV": 1.1}}, "ground_state": {"method": "r²SCAN", "program": "our DFT code", "energy_above_hull_meV_per_atom": 0, "magnetic_order": "none"}, "notes_on_the_results": {"notes": ["Aligned by the mean electrostatic potential, HSE06's valence-band top lies 0.86 eV below r²SCAN's, and its conduction-band bottom 0.26 eV above r²SCAN's, whose gap is 6.08 eV with the supercell's settings. Unless it is said below, a deep level stays put while those edges move, so its depth changes by that edge's shift.", "The formation energies and levels are from single points in our DFT code with r²SCAN, at the same k-point, on the structures that VASP relaxed: the perfect cell's and the defect's at charges of +1, 0, −1, −2 and −3. The elements' energies are our DFT code's too, as the chemical potentials are. The structures, the spins, the orbitals that decide which states count and the relaxation that follows a capture are VASP's. So are r²SCAN's own gap and band edges above, and the energy by which the perfect crystal traps a carrier, which therefore compares only roughly with the energies here.", "The level (+1/−1) takes more than one electron at once (negative U), and there the charge 0 lies 0.43 eV higher. The level (−1/−3) takes more than one electron at once (negative U), and there the charge −2 lies 0.66 eV higher.", "At a charge of +1, it has 9 O at 2.47 to 2.86 Å and 3 B at 3.24 Å, where Ba had 9 O at 2.75 to 2.89 Å and 3 B at 3.29 Å. At a charge of −1, it has 8 O at 2.27 to 3.07 Å and 3 B at 2.73 to 3.45 Å, where Ba had 9 O at 2.75 to 2.89 Å and 3 B at 3.29 Å (of which 1 O is now 3.12 Å away), and lies 0.3 Å off the site, and 2 B atoms have moved 0.7 Å off their sites. At a charge of −3, it has 8 O at 2.32 to 3.07 Å and 3 B at 2.86 to 3.46 Å, where Ba had 9 O at 2.75 to 2.89 Å and 3 B at 3.29 Å (of which 1 O is now 3.12 Å away), and lies 0.3 Å off the site, and 4 B atoms have moved 0.7 to 0.8 Å off their sites.", "At a charge of −1 the defect can capture a hole from the valence-band top, which frees 5.06 eV. The atoms then move, by 7.4 amu^½ Å in mass-weighted distance, and give 2.24 eV to phonons, so the emission peaks at 2.82 eV. Of that relaxation, 0.35 eV is the correction for the cell's size, mostly for the ions' polarisation beyond it. The motion and its forces are only those within the cell. By the forces that set off that motion, the phonons' mean energy is 92 meV, and so the Huang–Rhys factor is 24. That makes the band 1.07 eV wide at half its height in the cold, and 1.10 eV at 300 K. The two states' parabolas cross 0.88 eV up, which is the classical barrier to capture without light. Any error in HSE06's gap passes into these energies. This capture is at the level (0/−1), 5.06 eV above the valence-band top and 2.14 eV below the conduction-band bottom. That isn't among the levels above, since the state at a charge of 0 misses being stable by 0.43 eV where it comes nearest. In that state, with one unpaired electron and 75% of the atoms' spin on one La and one B, it has 9 O at 2.55 to 2.91 Å and 3 B at 3.21 to 3.30 Å, where Ba had 9 O at 2.75 to 2.89 Å and 3 B at 3.29 Å. Stiff modes rule the phonons' mean energy, and far softer ones the atoms' motion, so that Huang–Rhys factor can't be trusted. The hole is taken from its band's edge, though by this method it first traps itself in this crystal, by 0.90 eV, which would lower the zero-phonon line by as much. In our tests in GaN, this method's emission peaks were 0.15 to 0.9 eV too low.", "O₂ is taken as no richer than at 1000 K and 1 bar, and all else is at 0 K. With the Fermi level less than 3.31 eV above the valence-band top, or less than 0.49 eV below the conduction-band bottom, its energy is below zero, so it would form until it had pushed the Fermi level back.", "By this method, the last electron at a charge of −3 is bound hardly more deeply, if at all, than one that traps itself in the perfect crystal, which gains 1.02 eV with its self-interaction avoided. So it may belong or pass to the host, and that charge may not be stable. This La has its usual valence at a charge of +1, so at −1 and −3 the last electrons may be trapped on the host's atoms beside it. Only the nearest neighbours are listed, so longer bonds may be left out. HSE06 often makes so wide a gap too narrow, by a few tenths of an eV or, in the widest, by over 2 eV, so levels may lie further from one edge or both than is given, and one just inside the true gap may be missed. The edges' error also passes into the formation energies of charged states, and of those with a shallow or localised carrier."]}, "run_times": {"this_property": ["Our DFT code, r²SCAN single point (21 atoms, 50 k-points): 8 s on 4 vCPUs (AMD EPYC).", "Our DFT code, HSE06 single point with band energies (21 atoms, 3×3×3 k-mesh, bands at 2 k-points): 46 s on 16 vCPUs (AMD EPYC).", "Our DFT code, r²SCAN single point with band energies (21 atoms, 80 k-points, bands at 4 k-points): 15 s on 4 vCPUs (AMD EPYC).", "Our DFT code, r²SCAN DFPT Γ-point phonons, permittivity and Born charges with their ground state (21 atoms, 50 k-points, further k-points of its own for the field's response): 28 s on 16 vCPUs (AMD EPYC).", "pydefect, finite-size charge corrections, 21 runs: 2 to 3 s each on 4 vCPUs (AMD EPYC), summing to 49 s.", "Our DFT code, r²SCAN single point, 6 runs (84 atoms, 1 k-point): from 20 s (charged cell) to 49 s (spin-polarised) on 4 vCPUs (Intel Xeon), summing to 3.5 min.", "Its runs, timed or not, include those on the perfect crystal, and any on an element, but not those behind its hull of competing phases."]}}